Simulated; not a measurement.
{"formula": "C5H12O4", "space_group": "I-4", "property": "orbital make-up of the electronic states", "method": {"name": "r²SCAN+rVV10, with Löwdin's projections of the states", "program": "our DFT code", "known_error": "In our tests on 61 crystals, our DFT code and VASP agreed within 0.05 eV on a centre and 1 point on a share nine times in ten, but another choice of orbitals often changes a share by 10 to 60% of itself, and typically moves a centre by 0.1 eV, or by 0.3 for an early metal's d and 0.7 for a metal's p."}, "notes": ["Our DFT code projects the states on free atoms' orbitals, made orthogonal by Löwdin's method, and our own script averages over energy, so counts and shares are approximate.", "A shell's centre is the mean energy of the middle 80% of its filled states, over all its element's atoms, and its marks are the means around their 10% and 90% points. Its count includes its share of the bonds, so a formally empty shell has one too.", "Energies are from the valence-band top, and states are counted down to −12 eV. A shell may have gaps between its marks, so its centre is a mean and needn't be a level. Weight in a distant band can pull a mark far out, and the centre too.", "The shares of the highest filled and the lowest empty state are means over any states that are degenerate with them. Those within 0.3 eV can differ, since a flatter band nearby can outweigh that state.", "The rest of the states lies in shells that aren't named, such as most elements' outer s, or in no orbital, as between the atoms.", "The remaining notes are on the crystal's structure and ground state.", "In a crystal of molecules, the gap in r²SCAN+rVV10 was typically 35 to 45% narrower than by G₀W₀ in our tests."], "caution": "Some of these results are doubtful; see the notes after them.", "structure": {"cell": {"a": 6.014, "c": 8.317}, "sites": [["C", "2a", 0, 0, 0], ["C", "8g", 0.1229, 0.165, 0.1081], ["H", "8g", 0.0028, 0.2537, 0.1831], ["H", "8g", 0.0757, 0.7638, 0.8115], ["H", "8g", 0.1072, 0.2287, 0.495], ["O", "8g", 0.1735, 0.742, 0.4829]], "relaxed_in": "r²SCAN+rVV10", "starting_structure": "a measured one from the Crystallography Open Database"}, "values": {"filled_shells": {"C 2p": {"electrons_per_atom": 2.8, "centre_eV": -4.62, "lower_mark_eV": -8.5, "upper_mark_eV": -1.0}, "H 1s": {"electrons_per_atom": 0.7, "centre_eV": -5.39, "lower_mark_eV": -11.2, "upper_mark_eV": -1.4}, "O 2p": {"electrons_per_atom": 4.8, "centre_eV": -3.4, "lower_mark_eV": -8.3, "upper_mark_eV": -0.2}}, "shares_within_0.3_eV_of_the_valence_band_top_percent": {"O 2p": 67, "C 2p": 24, "H 1s": 7, "the rest": 2}, "shares_within_0.3_eV_of_the_conduction_band_bottom_percent": {"H 1s": 36, "C 2p": 31, "O 2p": 2, "the rest": 31}, "shares_of_the_highest_filled_state_percent": {"O 2p": 66, "C 2p": 26, "H 1s": 6, "the rest": 2}, "shares_of_the_lowest_empty_state_percent": {"H 1s": 37, "C 2p": 31, "O 2p": 1, "the rest": 31}}, "ground_state": {"method": "r²SCAN+rVV10", "program": "our DFT code", "energy_above_hull_meV_per_atom": 160, "magnetic_order": "none"}, "notes_on_the_results": {"notes": ["What a shell has below the lowest energy that is counted, as in the 2s bands of N, O and F, is left out, so its count can be short. That limit may run through a band here, so the marks and centres of H 1s may depend on it."]}, "run_times": {"this_property": ["Our DFT code, r²SCAN+rVV10 single point with density of states (21 atoms, 6×6×6 k-mesh, 13×13×13 k-mesh for the density of states): 29 s on 16 vCPUs (Intel Xeon)."]}}